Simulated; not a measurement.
{"formula": "LaV2Al20", "space_group": "Fd-3m", "property": "relaxed structure and ground state", "method": {"name": "LDA", "program": "dft", "in_general": "The crystal is relaxed with density functional theory in a plane-wave PAW code, using LDA, the local density approximation, with spin. DFT starts from a learned potential's guess (PET-MAD or PET-OMat) where that lies near the starting structure, and from the starting structure too where the guess goes far. A few collinear magnetic orders are tried wherever a moment survives, and the relaxation keeps the starting symmetry unless such an order lowers it. All this is at 0 K, for perfectly ordered crystals, without zero-point energy, spin–orbit coupling, a Hubbard U or long-range dispersion forces.", "caveats": ["Its PAW files were made for PBE, and in tests two programs' LDA formation energies typically differed by 0.01 eV per atom, and by 0.02 in oxides."]}, "structure": {"origin_choice": 2, "cell": {"a": 14.367}, "sites": [["La", "8a", 0.125, 0.125, 0.125], ["V", "16d", 0.5, 0.5, 0.5], ["Al", "16c", 0, 0, 0], ["Al", "48f", 0.4872, 0.125, 0.125], ["Al", "96g", 0.0585, 0.0585, 0.3265]], "relaxed_in": "LDA", "starting_structure": "a measured one from the Crystallography Open Database", "before_relaxation": {"space_group": "Fd-3m", "origin_choice": 2, "cell": {"a": 14.623}, "sites": [["La", "8a", 0.125, 0.125, 0.125], ["V", "16d", 0.5, 0.5, 0.5], ["Al", "16c", 0, 0, 0], ["Al", "48f", 0.4871, 0.125, 0.125], ["Al", "96g", 0.0586, 0.0586, 0.3264]]}}, "values": {"volume_Å3_per_atom": 16.12, "density_g_per_cm3": 3.5, "formation_energy_eV_per_atom": -0.222, "band_gap_eV": 0.0, "magnetic_order": "none"}, "measured": ["Measured at 293 K: a = 14.623 Å (Kangas et al., Journal of Solid State Chemistry, 2012; COD 1562867). The relaxed volume is 5.2% smaller. In the measured cell, the relaxed fractional coordinates put every atom within 0.01 Å of its measured place."], "notes_on_the_results": {"notes": ["Relaxed LaV₂Al₂₀: space group Fd-3m, 46 atoms in the primitive cell, 16.12 Å³ per atom, 3.50 g/cm³", "Neighbours: La has 16 Al (4 at 3.11 and 12 at 3.19 Å). V has 12 Al (6 at 2.55 and 6 at 2.76 Å) [icosahedron]. Al1 has 12 Al at 3.08 Å and 2 La at 3.11 Å. Al2 has 2 V at 2.55 Å and 10 Al (2 at 2.67, 4 at 2.80 and 4 at 2.81 Å). Al3 has 10 Al at 2.67 to 3.08 Å, 1 V at 2.76 Å and 1 La at 3.19 Å.", "Formation energy: −0.222 eV per atom, from double hcp La (space group P6_3/mmc), bcc V (space group Im-3m) and fcc Al (space group Fm-3m).", "Magnetism: no moments. No lower state came from starting with parallel or opposed spins.", "Band gap (LDA): none, so it is a metal. The density of states at the Fermi level, averaged over about 0.1 eV, is 0.35 per eV per atom."]}, "run_times": {"this_calculation": ["The learned potential PET-OMat, first guess at the structure, which DFT may not use (46 atoms): 14 s on 4 vCPUs (AMD EPYC).", "LDA single point, 2 runs (46 atoms): 8 s (4×4×4 k-mesh, light settings) and 12 s (16 k-points, spin-polarised) on 4 vCPUs (AMD EPYC).", "LDA single point, 5 runs: from 6 s (46 atoms, 5×5×5 k-mesh) to 24 s (92 atoms, 32 k-points, spin-polarised, light settings) on 16 vCPUs, summing to 73 s.", "LDA relaxation (46 atoms, 4×4×4 k-mesh, 5 steps): 7 s on 16 vCPUs (AMD EPYC).", "LDA single point with band energies (46 atoms, 4×4×4 k-mesh, bands at 32 k-points): 15 s on 16 vCPUs (AMD EPYC).", "Together these used 28 vCPU-minutes."]}}